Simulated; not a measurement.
{"formula": "Mn2CoGa", "space_group": "Imm2", "property": "vacancy", "of": {"defect": "Mn vacancy", "site": ["Mn", "2b", 0, 0.5, 0.2464], "charge": 0}, "method": {"name": "r²SCAN supercell, relaxed in a fixed cell", "program": "dft", "known_error": "In 25 pure metals the vacancy's energy was 0.3 eV from the measured one on average and up to 1.1 eV off; no alloy or metallic compound was checked, and of magnetic compounds only two oxides, whose O vacancies were 0.3 and 0.9 eV too high."}, "notes": ["It is in an antiferromagnetic supercell of 64 atoms that repeats every 10.2 Å.", "In the compound the chemical potential of Mn is at most its element's, and wherever it is lower, the vacancy costs less by as much.", "An element's sites are numbered in the order in which the structure lists them.", "The remaining notes are on the crystal's structure and ground state.", "r²SCAN puts the magnetic metals Cr, Fe and Co too low in energy beside many of their compounds, so one that has been made can seem unstable, most of all where that element is among its competing phases.", "r²SCAN can give a metal moments that are too large, or that the real one lacks, and can choose the wrong order.", "r²SCAN's large moments on Mn made several metals' volumes over 5% too large in our tests."], "caution": "The crystal's structure or ground state is in some doubt; see the notes after the results.", "structure": {"cell": {"a": 3.13, "b": 4.135, "c": 8.097}, "sites": [["Mn", "2a", 0, 0, 0], ["Mn", "2b", 0, 0.5, 0.2464], ["Co", "2a", 0, 0, 0.5007], ["Ga", "2b", 0, 0.5, 0.759]], "relaxed_in": "r²SCAN", "starting_structure": "a calculated one from the Materials Project"}, "values": {"formation_energy_with_its_atom_put_in_its_element_eV": 1.37, "the_same_with_no_atom_moved_eV": 1.75, "element_as": "antiferromagnetic δ-Mn (space group Im-3m, lower in r²SCAN than its usual form)", "change_of_net_moment_muB": 4.5}, "ground_state": {"method": "r²SCAN", "program": "dft", "energy_above_hull_meV_per_atom": 40, "magnetic_order": "antiferromagnetic", "kind_of_order_is_decided_in_this_method": false}, "notes_on_the_results": {"notes": ["Of the sites that DFT relaxed, the cheapest is Mn2.", "Relaxing moves the nearest atoms: 4 Co by 0.04 Å outwards on average; 4 Mn by between 0.07 Å inwards and 0.03 Å outwards; 4 Ga by 0.21 Å inwards.", "A learned potential (PET-OMat) gave DFT its first guesses. It also pushed the atoms around this vacancy to look for other minima, and the lowest that it reached in that way led DFT to a higher form. Also relaxed: Mn2 from a pushed guess, 0.45 eV higher (its largest move is Co's 2.29 Å and its shortest new contact is Co–Co at 2.44 Å); Mn1, 0.46 eV higher (its largest move is Ga's 0.24 Å). That comparison is only on the relaxation's coarser k-points.", "The remaining notes are on the crystal's structure and ground state.", "The crystal's relaxation began in space group F-43m with 4 atoms in the primitive cell, and didn't keep that symmetry.", "The crystal lies 40 meV per atom above another structure of this formula, one from our own calculations in space group Cmcm.", "The magnetic order is undecided, since the order that was lowest in rougher runs has no final run on this structure.", "The pattern of the opposed spins is in doubt, since the order that was lowest in rougher runs seems to lack a change of structure by which the ground state gained.", "Against the structure on which the magnetic orders were first compared, the lowest one's relaxation strains the crystal by up to 35.4% and shifts atoms by up to 0.05 Å."]}, "run_times": {"this_property": ["The learned potential PET-OMat, relaxations of a supercell with a vacancy (63 atoms, 2 defect positions): 37 s on 16 vCPUs (AMD EPYC).", "r²SCAN relaxation in a fixed cell, 4 runs (3×3×3 k-mesh, spin-polarised): from 2.3 min (64 atoms, 4 steps) to 8.1 min (63 atoms, 7 steps) on 16 vCPUs (AMD EPYC), summing to 16 min.", "r²SCAN single point, 2 runs (8 atoms, spin-polarised): 36 s (216 k-points) and 2.8 min (1,536 k-points) on 4 vCPUs (Intel Xeon).", "r²SCAN single point, 3 runs (63 atoms, spin-polarised): from 83 s (3×3×3 k-mesh) to 7.8 min (192 k-points) on 16 vCPUs (AMD EPYC), summing to 11 min.", "Together these used 7.7 vCPU-hours.", "Its runs, timed or not, include those on the perfect crystal, but not any shared ones behind its element's energy."]}}